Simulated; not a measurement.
{"formula": "C6H2CdN2O4", "space_group": "P2_1/c", "property": "effective masses", "method": {"name": "r²SCAN+rVV10 without spin–orbit coupling or phonons, as the bare bands' conductivity masses, averaged over each edge's carriers at 300 K", "program": "The DFT code and BoltzTraP2 26.3.1"}, "notes": ["The layers lie in the bc plane.", "A carrier's mass is the harmonic mean over directions.", "The distance to the next band is the least at one k-point, among the states within 0.1 eV of the edge.", "Coordinates of k are in the reciprocal axes of the conventional cell.", "The remaining notes are on the crystal's structure and ground state.", "Another structure of this formula may hold other molecules, as an isomer does, and then isn't a form of the same compound.", "The gap in r²SCAN+rVV10 is typically 20 to 30% too narrow, by our tests."], "caution": "Some of these results are doubtful; see the notes after them.", "values": {"electron_mass_mₑ": 6.8, "electron_masses_by_direction_mₑ": {"at 2° from c": 3.9, "along b": 7.8, "at 2° from the normal to the bc plane": 18}, "electron_mass_within_layers_mₑ": 5.2, "electron_density_of_states_mass_mₑ": 7.8, "effective_density_of_conduction_states_at_300_K_per_cm3": 5.5e+20, "conduction_bottom_at": "near k = (0, 0.42, 0)", "distance_to_the_next_conduction_band_eV": 0.0, "hole_mass_mₑ": 11, "hole_masses_by_direction_mₑ": {"along b": 7.7, "at 18° from a": 10, "at 18° from the normal to the ab plane": 23}, "hole_mass_within_layers_mₑ": 10, "hole_density_of_states_mass_mₑ": 14, "effective_density_of_valence_states_at_300_K_per_cm3": 1.3e+21, "valence_top_at": "near k = (0.51, 0.12, −0.04)", "distance_to_the_next_valence_band_eV": 0.0}, "structure": {"cell": {"a": 10.48, "b": 7.744, "c": 8.597, "beta": 113.17}, "sites": [["Cd", "4e", 0.1423, 0.1386, 0.4664], ["C", "4e", 0.0857, 0.7405, 0.4016], ["C", "4e", 0.221, 0.7342, 0.8813], ["C", "4e", 0.2592, 0.0559, 0.8642], ["C", "4e", 0.2956, 0.63, 0.3507], ["C", "4e", 0.3692, 0.5414, 0.8377], ["C", "4e", 0.4402, 0.6777, 0.8028], ["O", "4e", 0.0052, 0.6262, 0.317], ["O", "4e", 0.0637, 0.6539, 1.0012], ["O", "4e", 0.2338, 0.097, 0.9903], ["O", "4e", 0.2609, 0.1592, 0.7523], ["N", "4e", 0.262, 0.5708, 0.8802], ["N", "4e", 0.4051, 0.6585, 0.3116], ["H", "4e", 0.3965, 0.0918, 0.329], ["H", "4e", 0.4723, 0.1521, 0.7316]], "relaxed_in": "r²SCAN+rVV10", "starting_structure": "a measured one from the Crystallography Open Database"}, "ground_state": {"method": "r²SCAN+rVV10", "program": "dft", "energy_above_hull_meV_per_atom": 225, "magnetic_order": "none"}, "notes_on_the_results": {"notes": ["HSE06 puts the valence top at zone-boundary point k = (0.5, 0, 0), so the holes' masses may differ from these.", "The remaining notes are on the crystal's structure and ground state.", "Its volume ends 5% smaller than in the measured structure from which it began. The calculation leaves out thermal and zero-point expansion.", "Another structure of this formula, a measured one (COD 2016929) in space group P2_1/c too but with its atoms arranged differently, lies 23 meV per atom below the crystal."], "on_the_method": {"known_error": "We have no test on bands as narrow as its electrons' and holes', whose masses depend strongly on the functional, and whose real carriers often hop as small polarons."}}, "run_times": {"this_property": ["r²SCAN+rVV10 single point with band energies, 6 runs (60 atoms, 16 k-points): from 7 s (bands at 2 k-points) to 2.7 min (bands at 320 k-points) on 16 vCPUs, summing to 5.7 min.", "BoltzTraP2, band interpolation and Boltzmann transport (60 atoms, 15 bands, 460 irreducible k-points): 7 s on 4 vCPUs (AMD EPYC).", "Together these used 91 vCPU-minutes."]}}